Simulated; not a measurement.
{"material": "amorphous In₀.₈Nb₀.₂O₁.₇ on 4H-SiC", "family": "amorphous insulators on GaN and silicon carbide", "design": {"channel": "4H-SiC", "host": "In", "guest": "Nb", "share": 0.2, "nitrogen": 0}, "what": "one periodic stack of amorphous In₀.₈Nb₀.₂O₁.₇ and 4H-SiC(0001), with two interfaces", "formula": "In32Nb8C120H24O80Si120", "method": "Quenched from the melt with the learned potential PET-MAD, and partly relaxed in r²SCAN with the channel's inner planes held. The barriers use this stack's line-up, HSE06 edges for the channel, and dielectric-dependent PBE0 edges for the vibrating glass. The channel is two mirrored halves, whose backs are capped with hydrogen and face each other across a gap.", "check_against_measurements": {"summary": "Barriers for holes were compared with 18 photoemission values from three groups, mostly of simple oxides on GaN. A change of insulator within one group's values was 0.63 eV off, against 1.03 eV for predicting no change, but among the metal oxides alone it was hardly better than predicting no change. Barriers for electrons failed the same check (1.6 eV off, no better than no change), and oxynitrides, the interface's own dipole and the other properties are unchecked.", "properties": {"barrier for holes": {"bar": "missed, with an error in a change of 0.63 eV, where 0.5 was allowed and predicting no change gives 1.03", "least_change_taken_as_resolved": "0.65 eV"}}, "failed": {"barrier for electrons": "an error in a change of 1.63 eV, against a bar of 0.50 and 1.60 for predicting no change"}}, "known_limit": "Against 12 measured cases on GaN and SiC, ten of this method's conduction edges were within about 0.8 eV, as often high as low. MgO's was about 3 eV too low, and that of an oxide of Al and Ti 1.5 eV too high. So a change in the barrier for electrons between insulators was no better than predicting none.", "caveats": ["By our own rule, a cell is partly crystallised if its cations' strongest Bragg peak is over half a perfect crystal's. Glassy ones have 0.15 to 0.4 of it, and some lie between.", "The hybrid's gaps of these glasses can miss those of real films by about 2 eV either way. Silica's is 9.9 eV against a measured 8.9 (Afanas'ev and Stesmans, 2000), and MgO's barriers on GaN are 2.3 eV for holes and 0.1 for electrons, against a measured 1.2 and 2.8 (Supardan and colleagues, 2019)."], "quench_ps": 13.8, "partly_crystallised": false, "strongest_bragg_peak_of_the_cations": 0.322, "barriers_ev": {"electrons": -1.513, "holes": 1.879}, "r2scan_gap_at_one_k_point_ev": 1.218, "largest_force_left_ev_angstrom": 0.32, "structure_from_learned_potential": {"lattice_angstrom": [[9.228, 5.328, 0.0], [-9.228, 5.328, 0.0], [0.0, 0.0, 45.995]], "sites_fractional": [["Si", 0.9965, 0.4974, 0.596], ["Si", 0.1658, 0.835, 0.5963], ["Si", 0.9979, 0.0015, 0.5966], ["Si", 0.1662, 0.3373, 0.5962], ["Si", 0.3306, 0.6672, 0.595], ["Si", 0.331, 0.1667, 0.5971], ["Si", 0.4958, 0.5018, 0.5961], ["Si", 0.6639, 0.833, 0.5955], ["Si", 0.4983, 0.003, 0.5959], ["Si", 0.6654, 0.3345, 0.5961], ["Si", 0.832, 0.6696, 0.5962], ["Si", 0.8305, 0.1686, 0.5964], ["C", 0.1632, 0.6661, 0.5823], ["C", 0.3317, 0.0019, 0.5823], ["C", 0.1652, 0.1687, 0.5833], ["C", 0.3307, 0.5011, 0.5816], ["C", 0.498, 0.8349, 0.5823], ["C", 0.4976, 0.3337, 0.5829], ["C", 0.6653, 0.667, 0.5821], ["C", 0.8318, 0.0017, 0.5827], ["C", 0.6655, 0.1686, 0.582], ["C", 0.8322, 0.5022, 0.5825], ["C", 0.9984, 0.8355, 0.5825], ["C", 0.9985, 0.3331, 0.5823], ["Si", 0.1658, 0.6664, 0.5413], ["Si", 0.3331, 0.0005, 0.5414], ["Si", 0.1665, 0.1669, 0.5417], ["Si", 0.3328, 0.5, 0.541], ["Si", 0.4996, 0.8336, 0.5412], ["Si", 0.4995, 0.3331, 0.5417], ["Si", 0.6666, 0.6665, 0.5413], ["Si", 0.8332, 0.0004, 0.5415], ["Si", 0.6665, 0.167, 0.5412], ["Si", 0.8331, 0.5005, 0.5414], ["Si", 0.9996, 0.8337, 0.5415], ["Si", 0.9998, 0.3332, 0.5413], ["C", 0.1667, 0.5, 0.5275], ["C", 0.3333, 0.8333, 0.5275], ["C", 0.1667, 1.0, 0.5275], ["C", 0.3333, 0.3333, 0.5275], ["C", 0.5, 0.6667, 0.5275], ["C", 0.5, 0.1667, 0.5275], ["C", 0.6667, 0.5, 0.5275], ["C", 0.8333, 0.8333, 0.5275], ["C", 0.6667, 1.0, 0.5275], ["C", 0.8333, 0.3333, 0.5275], ["C", 0.0, 0.6667, 0.5275], ["C", 0.0, 0.1667, 0.5275], ["Si", 0.1667, 0.5, 0.4863], ["Si", 0.3333, 0.8333, 0.4863], ["Si", 0.1667, 1.0, 0.4863], ["Si", 0.3333, 0.3333, 0.4863], ["Si", 0.5, 0.6667, 0.4863], ["Si", 0.5, 0.1667, 0.4863], ["Si", 0.6667, 0.5, 0.4863], ["Si", 0.8333, 0.8333, 0.4863], ["Si", 0.6667, 1.0, 0.4863], ["Si", 0.8333, 0.3333, 0.4863], ["Si", 0.0, 0.6667, 0.4863], ["Si", 0.0, 0.1667, 0.4863], ["C", 0.1667, 0.6667, 0.4726], ["C", 0.3333, 0.0, 0.4726], ["C", 0.1667, 0.1667, 0.4726], ["C", 0.3333, 0.5, 0.4726], ["C", 0.5, 0.8333, 0.4726], ["C", 0.5, 0.3333, 0.4726], ["C", 0.6667, 0.6667, 0.4726], ["C", 0.8333, 0.0, 0.4726], ["C", 0.6667, 0.1667, 0.4726], ["C", 0.8333, 0.5, 0.4726], ["C", 0.0, 0.8333, 0.4726], ["C", 0.0, 0.3333, 0.4726], ["Si", 0.1667, 0.6667, 0.4316], ["Si", 0.3333, 0.0, 0.4316], ["Si", 0.1667, 0.1667, 0.4316], ["Si", 0.3333, 0.5, 0.4316], ["Si", 0.5, 0.8333, 0.4316], ["Si", 0.5, 0.3333, 0.4316], ["Si", 0.6667, 0.6667, 0.4316], ["Si", 0.8333, 0.0, 0.4316], ["Si", 0.6667, 0.1667, 0.4316], ["Si", 0.8333, 0.5, 0.4316], ["Si", 0.0, 0.8333, 0.4316], ["Si", 0.0, 0.3333, 0.4316], ["C", 1.0, 0.5, 0.418], ["C", 0.1667, 0.8333, 0.418], ["C", 0.0, 0.0, 0.418], ["C", 0.1667, 0.3333, 0.418], ["C", 0.3333, 0.6667, 0.418], ["C", 0.3333, 0.1667, 0.418], ["C", 0.5, 0.5, 0.418], ["C", 0.6667, 0.8333, 0.418], ["C", 0.5, 1.0, 0.418], ["C", 0.6667, 0.3333, 0.418], ["C", 0.8333, 0.6667, 0.418], ["C", 0.8333, 0.1667, 0.418], ["Si", 1.0, 0.5, 0.3768], ["Si", 0.1667, 0.8333, 0.3768], ["Si", 0.0, 0.0, 0.3768], ["Si", 0.1667, 0.3333, 0.3768], ["Si", 0.3333, 0.6667, 0.3768], ["Si", 0.3333, 0.1667, 0.3768], ["Si", 0.5, 0.5, 0.3768], ["Si", 0.6667, 0.8333, 0.3768], ["Si", 0.5, 1.0, 0.3768], ["Si", 0.6667, 0.3333, 0.3768], ["Si", 0.8333, 0.6667, 0.3768], ["Si", 0.8333, 0.1667, 0.3768], ["C", 0.1667, 0.6667, 0.3631], ["C", 0.3333, 0.0, 0.3631], ["C", 0.1667, 0.1667, 0.3631], ["C", 0.3333, 0.5, 0.3631], ["C", 0.5, 0.8333, 0.3631], ["C", 0.5, 0.3333, 0.3631], ["C", 0.6667, 0.6667, 0.3631], ["C", 0.8333, 0.0, 0.3631], ["C", 0.6667, 0.1667, 0.3631], ["C", 0.8333, 0.5, 0.3631], ["C", 0.0, 0.8333, 0.3631], ["C", 0.0, 0.3333, 0.3631], ["H", 0.1667, 0.6667, 0.3399], ["H", 0.3333, 0.0, 0.3399], ["H", 0.1667, 0.1667, 0.3399], ["H", 0.3333, 0.5, 0.3399], ["H", 0.5, 0.8333, 0.3399], ["H", 0.5, 0.3333, 0.3399], ["H", 0.6667, 0.6667, 0.3399], ["H", 0.8333, 0.0, 0.3399], ["H", 0.6667, 0.1667, 0.3399], ["H", 0.8333, 0.5, 0.3399], ["H", 0.0, 0.8333, 0.3399], ["H", 0.0, 0.3333, 0.3399], ["Si", 0.0027, 0.5023, 0.9998], ["Si", 0.1695, 0.8359, 0.999], ["Si", 0.0045, 0.0024, 0.9976], ["Si", 0.1686, 0.3399, 1.0], ["Si", 0.336, 0.6718, 0.0007], ["Si", 0.3349, 0.1685, 0.9983], ["Si", 0.4989, 0.502, 0.9999], ["Si", 0.6687, 0.8341, 0.0], ["Si", 0.507, 0.0074, 0.0006], ["Si", 0.6675, 0.3349, 0.9993], ["Si", 0.8316, 0.6687, 0.0002], ["Si", 0.8399, 0.1697, 0.9996], ["C", 0.1691, 0.6702, 0.0137], ["C", 0.3361, 0.003, 0.0132], ["C", 0.1681, 0.1698, 0.0123], ["C", 0.3348, 0.5042, 0.0138], ["C", 0.5033, 0.8377, 0.0136], ["C", 0.5007, 0.3352, 0.0129], ["C", 0.6656, 0.667, 0.0141], ["C", 0.8373, 0.0008, 0.0127], ["C", 0.6728, 0.1718, 0.0135], ["C", 0.8338, 0.5022, 0.0132], ["C", 0.0018, 0.8358, 0.0124], ["C", 0.0025, 0.336, 0.0141], ["Si", 0.1671, 0.6674, 0.0546], ["Si", 0.3336, 0.0006, 0.0543], ["Si", 0.1665, 0.1669, 0.0539], ["Si", 0.3334, 0.5005, 0.0548], ["Si", 0.5005, 0.834, 0.0547], ["Si", 0.5, 0.3335, 0.0542], ["Si", 0.6664, 0.6665, 0.0548], ["Si", 0.8345, 0.0001, 0.0542], ["Si", 0.668, 0.1679, 0.0546], ["Si", 0.8332, 0.5002, 0.0543], ["Si", 0.0004, 0.8341, 0.0541], ["Si", 0.0003, 0.3336, 0.0547], ["C", 0.1667, 0.5, 0.0683], ["C", 0.3333, 0.8333, 0.0683], ["C", 0.1667, 1.0, 0.0683], ["C", 0.3333, 0.3333, 0.0683], ["C", 0.5, 0.6667, 0.0683], ["C", 0.5, 0.1667, 0.0683], ["C", 0.6667, 0.5, 0.0683], ["C", 0.8333, 0.8333, 0.0683], ["C", 0.6667, 1.0, 0.0683], ["C", 0.8333, 0.3333, 0.0683], ["C", 0.0, 0.6667, 0.0683], ["C", 0.0, 0.1667, 0.0683], ["Si", 0.1667, 0.5, 0.1095], ["Si", 0.3333, 0.8333, 0.1095], ["Si", 0.1667, 1.0, 0.1095], ["Si", 0.3333, 0.3333, 0.1095], ["Si", 0.5, 0.6667, 0.1095], ["Si", 0.5, 0.1667, 0.1095], ["Si", 0.6667, 0.5, 0.1095], ["Si", 0.8333, 0.8333, 0.1095], ["Si", 0.6667, 1.0, 0.1095], ["Si", 0.8333, 0.3333, 0.1095], ["Si", 0.0, 0.6667, 0.1095], ["Si", 0.0, 0.1667, 0.1095], ["C", 0.1667, 0.6667, 0.1232], ["C", 0.3333, 0.0, 0.1232], ["C", 0.1667, 0.1667, 0.1232], ["C", 0.3333, 0.5, 0.1232], ["C", 0.5, 0.8333, 0.1232], ["C", 0.5, 0.3333, 0.1232], ["C", 0.6667, 0.6667, 0.1232], ["C", 0.8333, 0.0, 0.1232], ["C", 0.6667, 0.1667, 0.1232], ["C", 0.8333, 0.5, 0.1232], ["C", 0.0, 0.8333, 0.1232], ["C", 0.0, 0.3333, 0.1232], ["Si", 0.1667, 0.6667, 0.1642], ["Si", 0.3333, 0.0, 0.1642], ["Si", 0.1667, 0.1667, 0.1642], ["Si", 0.3333, 0.5, 0.1642], ["Si", 0.5, 0.8333, 0.1642], ["Si", 0.5, 0.3333, 0.1642], ["Si", 0.6667, 0.6667, 0.1642], ["Si", 0.8333, 0.0, 0.1642], ["Si", 0.6667, 0.1667, 0.1642], ["Si", 0.8333, 0.5, 0.1642], ["Si", 0.0, 0.8333, 0.1642], ["Si", 0.0, 0.3333, 0.1642], ["C", 1.0, 0.5, 0.1778], ["C", 0.1667, 0.8333, 0.1778], ["C", 0.0, 0.0, 0.1778], ["C", 0.1667, 0.3333, 0.1778], ["C", 0.3333, 0.6667, 0.1778], ["C", 0.3333, 0.1667, 0.1778], ["C", 0.5, 0.5, 0.1778], ["C", 0.6667, 0.8333, 0.1778], ["C", 0.5, 1.0, 0.1778], ["C", 0.6667, 0.3333, 0.1778], ["C", 0.8333, 0.6667, 0.1778], ["C", 0.8333, 0.1667, 0.1778], ["Si", 1.0, 0.5, 0.219], ["Si", 0.1667, 0.8333, 0.219], ["Si", 0.0, 0.0, 0.219], ["Si", 0.1667, 0.3333, 0.219], ["Si", 0.3333, 0.6667, 0.219], ["Si", 0.3333, 0.1667, 0.219], ["Si", 0.5, 0.5, 0.219], ["Si", 0.6667, 0.8333, 0.219], ["Si", 0.5, 1.0, 0.219], ["Si", 0.6667, 0.3333, 0.219], ["Si", 0.8333, 0.6667, 0.219], ["Si", 0.8333, 0.1667, 0.219], ["C", 0.1667, 0.6667, 0.2327], ["C", 0.3333, 0.0, 0.2327], ["C", 0.1667, 0.1667, 0.2327], ["C", 0.3333, 0.5, 0.2327], ["C", 0.5, 0.8333, 0.2327], ["C", 0.5, 0.3333, 0.2327], ["C", 0.6667, 0.6667, 0.2327], ["C", 0.8333, 0.0, 0.2327], ["C", 0.6667, 0.1667, 0.2327], ["C", 0.8333, 0.5, 0.2327], ["C", 0.0, 0.8333, 0.2327], ["C", 0.0, 0.3333, 0.2327], ["H", 0.1667, 0.6667, 0.2559], ["H", 0.3333, 0.0, 0.2559], ["H", 0.1667, 0.1667, 0.2559], ["H", 0.3333, 0.5, 0.2559], ["H", 0.5, 0.8333, 0.2559], ["H", 0.5, 0.3333, 0.2559], ["H", 0.6667, 0.6667, 0.2559], ["H", 0.8333, 0.0, 0.2559], ["H", 0.6667, 0.1667, 0.2559], ["H", 0.8333, 0.5, 0.2559], ["H", 0.0, 0.8333, 0.2559], ["H", 0.0, 0.3333, 0.2559], ["O", 0.1654, 0.8352, 0.6312], ["In", 0.017, 0.9739, 0.8513], ["O", 0.4661, 0.2562, 0.8917], ["O", 0.7906, 0.337, 0.9096], ["O", 0.7085, 0.6645, 0.689], ["O", 0.7494, 0.262, 0.8553], ["O", 0.2512, 0.4855, 0.7986], ["O", 0.6705, 0.3379, 0.6316], ["O", 0.1513, 0.5964, 0.6818], ["O", 0.8287, 0.8346, 0.9135], ["O", 0.5723, 0.6831, 0.7955], ["O", 0.2554, 0.8906, 0.9054], ["O", 0.3991, 0.8061, 0.7921], ["In", 0.4757, 0.3244, 0.9357], ["O", 0.6177, 0.7967, 0.8512], ["In", 0.6459, 0.2171, 0.815], ["O", 0.0874, 0.814, 0.8493], ["O", 0.6625, 0.832, 0.6308], ["In", 0.1607, 0.1721, 0.6602], ["O", 0.2464, 0.0777, 0.6926], ["O", 0.1746, 0.3586, 0.9642], ["Nb", 0.317, 0.526, 0.9338], ["O", 0.1882, 0.8666, 0.7373], ["O", 0.4991, 0.0082, 0.6311], ["In", 0.5207, 0.864, 0.6597], ["In", 0.4115, 0.4051, 0.7153], ["In", 0.0233, 0.467, 0.7689], ["O", 0.579, 0.3875, 0.815], ["O", 0.8325, 0.6743, 0.6326], ["O", 0.1841, 0.1499, 0.8261], ["O", 0.6473, 0.1785, 0.6806], ["In", 0.2741, 0.8623, 0.8212], ["In", 0.5893, 0.0133, 0.7606], ["O", 0.0761, 0.0373, 0.7534], ["In", 0.6792, 0.3942, 0.8797], ["O", 0.3777, 0.9016, 0.6838], ["O", 0.3413, 0.3049, 0.7562], ["Nb", 0.8249, 0.5914, 0.717], ["O", 0.0834, 0.7263, 0.7945], ["In", 0.0245, 0.6681, 0.6564], ["O", 0.5231, 0.019, 0.9651], ["In", 0.7239, 0.9116, 0.8149], ["O", 0.8553, 0.1687, 0.9643], ["In", 0.0709, 0.8877, 0.9262], ["O", 0.7591, 0.9809, 0.7453], ["O", 0.8996, 0.1705, 0.907], ["Nb", 0.3968, 0.6495, 0.7735], ["In", 0.5142, 0.9045, 0.8676], ["O", 0.7148, 0.0776, 0.798], ["In", 0.1683, 0.2374, 0.7851], ["O", 0.7007, 0.9244, 0.6857], ["In", 0.9314, 0.5896, 0.8281], ["O", 0.3411, 0.677, 0.9645], ["O", 0.0175, 0.005, 0.961], ["In", 0.8296, 0.8615, 0.6623], ["O", 0.1176, 0.32, 0.8659], ["O", 0.8896, 0.8627, 0.8136], ["O", 0.0268, 0.4963, 0.8559], ["O", 0.2313, 0.3582, 0.6876], ["In", 0.1289, 0.6912, 0.8839], ["O", 0.0056, 0.5026, 0.965], ["O", 0.5558, 0.961, 0.9102], ["O", 0.3213, 0.1608, 0.633], ["In", 0.2886, 0.2576, 0.8713], ["In", 0.0609, 0.1801, 0.9334], ["O", 0.4263, 0.6434, 0.6825], ["In", 0.7057, 0.1413, 0.9332], ["O", 0.3285, 0.6625, 0.6307], ["O", 0.9475, 0.5487, 0.7355], ["O", 0.8284, 0.181, 0.6319], ["O", 0.3053, 0.7323, 0.8543], ["O", 0.2102, 0.5722, 0.9109], ["In", 0.647, 0.7855, 0.7211], ["O", 0.9693, 0.6744, 0.9109], ["O", 0.4889, 0.5046, 0.9639], ["Nb", 0.8161, 0.2985, 0.6634], ["O", 0.5392, 0.1651, 0.773], ["In", 0.2424, 0.5182, 0.8442], ["O", 0.9883, 0.4843, 0.6318], ["O", 0.4893, 0.5926, 0.7409], ["O", 0.7683, 0.58, 0.8545], ["O", 0.8674, 0.7684, 0.7389], ["Nb", 0.2588, 0.5225, 0.6639], ["In", 0.3652, 0.8658, 0.9384], ["Nb", 0.6854, 0.7016, 0.9343], ["O", 0.1764, 0.8403, 0.9635], ["O", 0.4834, 0.3279, 0.6824], ["In", 0.6368, 0.4927, 0.6569], ["O", 0.1718, 0.3472, 0.6324], ["In", 0.9285, 0.1441, 0.7233], ["O", 0.6493, 0.4585, 0.7339], ["Nb", 0.099, 0.9491, 0.7169], ["O", 0.4015, 0.4699, 0.8552], ["O", 0.6622, 0.5156, 0.9187], ["Nb", 0.9174, 0.2521, 0.8698], ["In", 0.5952, 0.5881, 0.8346], ["O", 0.9971, 0.7816, 0.6908], ["O", 0.4981, 0.6521, 0.9169], ["O", 0.3332, 0.167, 0.9629], ["In", 0.9902, 0.8403, 0.7773], ["O", 0.1068, 0.0632, 0.8941], ["O", 0.9904, 0.0383, 0.6926], ["In", 0.2747, 0.7511, 0.7167], ["O", 0.9332, 0.2844, 0.6905], ["O", 0.0272, 0.2759, 0.7596], ["In", 0.4328, 0.1105, 0.6672], ["O", 0.6687, 0.8208, 0.9647], ["O", 0.4672, 0.0282, 0.8379], ["In", 0.8541, 0.5083, 0.9395], ["O", 0.4863, 0.5059, 0.631], ["O", 0.223, 0.5889, 0.7484], ["O", 0.4726, 0.8197, 0.7391], ["O", 0.2812, 0.3427, 0.9169], ["O", 0.8289, 0.491, 0.6788], ["O", 0.9967, 0.0056, 0.6327], ["O", 0.663, 0.3312, 0.9631], ["In", 0.5422, 0.3599, 0.772], ["O", 0.8603, 0.4194, 0.7981], ["O", 0.8186, 0.668, 0.9644], ["O", 0.8775, 0.0855, 0.8492]]}, "structure_after_r2scan": {"lattice_angstrom": [[9.228, 5.328, 0.0], [-9.228, 5.328, 0.0], [0.0, 0.0, 45.995]], "sites_fractional": [["Si", 0.9954, 0.494, 0.5954], ["Si", 0.1651, 0.8329, 0.5965], ["Si", 0.9978, 0.0001, 0.5957], ["Si", 0.1661, 0.3353, 0.5958], ["Si", 0.3306, 0.6657, 0.5944], ["Si", 0.3305, 0.1646, 0.5969], ["Si", 0.495, 0.4999, 0.5966], ["Si", 0.6638, 0.8323, 0.5955], ["Si", 0.4975, 0.0007, 0.5954], ["Si", 0.6652, 0.3317, 0.5957], ["Si", 0.8325, 0.668, 0.596], ["Si", 0.8307, 0.1662, 0.5954], ["C", 0.1626, 0.6644, 0.5824], ["C", 0.3309, 0.9997, 0.5823], ["C", 0.1654, 0.1673, 0.5829], ["C", 0.3312, 0.4997, 0.5816], ["C", 0.498, 0.8334, 0.5822], ["C", 0.4975, 0.3327, 0.5832], ["C", 0.6646, 0.6655, 0.5827], ["C", 0.8311, 0.9993, 0.5823], ["C", 0.6649, 0.1662, 0.5817], ["C", 0.8316, 0.5003, 0.5824], ["C", 0.9986, 0.8338, 0.5825], ["C", 0.9986, 0.331, 0.5819], ["Si", 0.1656, 0.6661, 0.5413], ["Si", 0.3328, 0.0001, 0.5413], ["Si", 0.1665, 0.1668, 0.5415], ["Si", 0.333, 0.4996, 0.5409], ["Si", 0.4998, 0.8334, 0.5411], ["Si", 0.4994, 0.3331, 0.5417], ["Si", 0.6663, 0.6662, 0.5414], ["Si", 0.8329, 0.9999, 0.5412], ["Si", 0.6663, 0.1666, 0.541], ["Si", 0.833, 0.5003, 0.5412], ["Si", 0.9996, 0.8333, 0.5413], ["Si", 0.9999, 0.3329, 0.541], ["C", 0.1667, 0.5, 0.5275], ["C", 0.3333, 0.8333, 0.5275], ["C", 0.1667, 1.0, 0.5275], ["C", 0.3333, 0.3333, 0.5275], ["C", 0.5, 0.6667, 0.5275], ["C", 0.5, 0.1667, 0.5275], ["C", 0.6667, 0.5, 0.5275], ["C", 0.8333, 0.8333, 0.5275], ["C", 0.6667, 1.0, 0.5275], ["C", 0.8333, 0.3333, 0.5275], ["C", 0.0, 0.6667, 0.5275], ["C", 0.0, 0.1667, 0.5275], ["Si", 0.1667, 0.5, 0.4863], ["Si", 0.3333, 0.8333, 0.4863], ["Si", 0.1667, 1.0, 0.4863], ["Si", 0.3333, 0.3333, 0.4863], ["Si", 0.5, 0.6667, 0.4863], ["Si", 0.5, 0.1667, 0.4863], ["Si", 0.6667, 0.5, 0.4863], ["Si", 0.8333, 0.8333, 0.4863], ["Si", 0.6667, 1.0, 0.4863], ["Si", 0.8333, 0.3333, 0.4863], ["Si", 0.0, 0.6667, 0.4863], ["Si", 0.0, 0.1667, 0.4863], ["C", 0.1667, 0.6667, 0.4726], ["C", 0.3333, 0.0, 0.4726], ["C", 0.1667, 0.1667, 0.4726], ["C", 0.3333, 0.5, 0.4726], ["C", 0.5, 0.8333, 0.4726], ["C", 0.5, 0.3333, 0.4726], ["C", 0.6667, 0.6667, 0.4726], ["C", 0.8333, 0.0, 0.4726], ["C", 0.6667, 0.1667, 0.4726], ["C", 0.8333, 0.5, 0.4726], ["C", 0.0, 0.8333, 0.4726], ["C", 0.0, 0.3333, 0.4726], ["Si", 0.1667, 0.6667, 0.4316], ["Si", 0.3333, 0.0, 0.4316], ["Si", 0.1667, 0.1667, 0.4316], ["Si", 0.3333, 0.5, 0.4316], ["Si", 0.5, 0.8333, 0.4316], ["Si", 0.5, 0.3333, 0.4316], ["Si", 0.6667, 0.6667, 0.4316], ["Si", 0.8333, 0.0, 0.4316], ["Si", 0.6667, 0.1667, 0.4316], ["Si", 0.8333, 0.5, 0.4316], ["Si", 0.0, 0.8333, 0.4316], ["Si", 0.0, 0.3333, 0.4316], ["C", 1.0, 0.5, 0.418], ["C", 0.1667, 0.8333, 0.418], ["C", 0.0, 0.0, 0.418], ["C", 0.1667, 0.3333, 0.418], ["C", 0.3333, 0.6667, 0.418], ["C", 0.3333, 0.1667, 0.418], ["C", 0.5, 0.5, 0.418], ["C", 0.6667, 0.8333, 0.418], ["C", 0.5, 1.0, 0.418], ["C", 0.6667, 0.3333, 0.418], ["C", 0.8333, 0.6667, 0.418], ["C", 0.8333, 0.1667, 0.418], ["Si", 1.0, 0.5, 0.3768], ["Si", 0.1667, 0.8333, 0.3768], ["Si", 0.0, 0.0, 0.3768], ["Si", 0.1667, 0.3333, 0.3768], ["Si", 0.3333, 0.6667, 0.3768], ["Si", 0.3333, 0.1667, 0.3768], ["Si", 0.5, 0.5, 0.3768], ["Si", 0.6667, 0.8333, 0.3768], ["Si", 0.5, 1.0, 0.3768], ["Si", 0.6667, 0.3333, 0.3768], ["Si", 0.8333, 0.6667, 0.3768], ["Si", 0.8333, 0.1667, 0.3768], ["C", 0.1667, 0.6667, 0.3631], ["C", 0.3333, 0.0, 0.3631], ["C", 0.1667, 0.1667, 0.3631], ["C", 0.3333, 0.5, 0.3631], ["C", 0.5, 0.8333, 0.3631], ["C", 0.5, 0.3333, 0.3631], ["C", 0.6667, 0.6667, 0.3631], ["C", 0.8333, 0.0, 0.3631], ["C", 0.6667, 0.1667, 0.3631], ["C", 0.8333, 0.5, 0.3631], ["C", 0.0, 0.8333, 0.3631], ["C", 0.0, 0.3333, 0.3631], ["H", 0.1667, 0.6667, 0.3399], ["H", 0.3333, 0.0, 0.3399], ["H", 0.1667, 0.1667, 0.3399], ["H", 0.3333, 0.5, 0.3399], ["H", 0.5, 0.8333, 0.3399], ["H", 0.5, 0.3333, 0.3399], ["H", 0.6667, 0.6667, 0.3399], ["H", 0.8333, 0.0, 0.3399], ["H", 0.6667, 0.1667, 0.3399], ["H", 0.8333, 0.5, 0.3399], ["H", 0.0, 0.8333, 0.3399], ["H", 0.0, 0.3333, 0.3399], ["Si", 0.002, 0.5003, 0.0001], ["Si", 0.1687, 0.834, 0.9987], ["Si", 0.0039, 0.9992, 0.9982], ["Si", 0.1693, 0.3388, 0.0018], ["Si", 0.3349, 0.6685, 0.0009], ["Si", 0.3338, 0.1664, 0.9991], ["Si", 0.499, 0.4998, 0.0005], ["Si", 0.6681, 0.8312, 0.9998], ["Si", 0.506, 0.0049, 0.0002], ["Si", 0.6672, 0.334, 0.0006], ["Si", 0.8315, 0.6661, 0.0004], ["Si", 0.8391, 0.1675, 1.0], ["C", 0.1687, 0.6684, 0.0135], ["C", 0.3356, 0.0006, 0.013], ["C", 0.1672, 0.1677, 0.0128], ["C", 0.3358, 0.5032, 0.0144], ["C", 0.5028, 0.8356, 0.0131], ["C", 0.4997, 0.3333, 0.0136], ["C", 0.6659, 0.6655, 0.0141], ["C", 0.8362, 0.9987, 0.0127], ["C", 0.672, 0.1691, 0.0134], ["C", 0.8343, 0.501, 0.0137], ["C", 0.0015, 0.8333, 0.0125], ["C", 0.0013, 0.3338, 0.0144], ["Si", 0.167, 0.6673, 0.0545], ["Si", 0.3336, 0.9999, 0.0543], ["Si", 0.1663, 0.1663, 0.0543], ["Si", 0.3338, 0.5007, 0.0552], ["Si", 0.5004, 0.8337, 0.0546], ["Si", 0.4997, 0.3332, 0.0546], ["Si", 0.6664, 0.6662, 0.0549], ["Si", 0.8341, 0.9996, 0.0543], ["Si", 0.6678, 0.1671, 0.0547], ["Si", 0.8334, 0.5001, 0.0547], ["Si", 0.0004, 0.8335, 0.0542], ["Si", 0.9998, 0.3331, 0.055], ["C", 0.1667, 0.5, 0.0683], ["C", 0.3333, 0.8333, 0.0683], ["C", 0.1667, 1.0, 0.0683], ["C", 0.3333, 0.3333, 0.0683], ["C", 0.5, 0.6667, 0.0683], ["C", 0.5, 0.1667, 0.0683], ["C", 0.6667, 0.5, 0.0683], ["C", 0.8333, 0.8333, 0.0683], ["C", 0.6667, 1.0, 0.0683], ["C", 0.8333, 0.3333, 0.0683], ["C", 0.0, 0.6667, 0.0683], ["C", 0.0, 0.1667, 0.0683], ["Si", 0.1667, 0.5, 0.1095], ["Si", 0.3333, 0.8333, 0.1095], ["Si", 0.1667, 1.0, 0.1095], ["Si", 0.3333, 0.3333, 0.1095], ["Si", 0.5, 0.6667, 0.1095], ["Si", 0.5, 0.1667, 0.1095], ["Si", 0.6667, 0.5, 0.1095], ["Si", 0.8333, 0.8333, 0.1095], ["Si", 0.6667, 1.0, 0.1095], ["Si", 0.8333, 0.3333, 0.1095], ["Si", 0.0, 0.6667, 0.1095], ["Si", 0.0, 0.1667, 0.1095], ["C", 0.1667, 0.6667, 0.1232], ["C", 0.3333, 0.0, 0.1232], ["C", 0.1667, 0.1667, 0.1232], ["C", 0.3333, 0.5, 0.1232], ["C", 0.5, 0.8333, 0.1232], ["C", 0.5, 0.3333, 0.1232], ["C", 0.6667, 0.6667, 0.1232], ["C", 0.8333, 0.0, 0.1232], ["C", 0.6667, 0.1667, 0.1232], ["C", 0.8333, 0.5, 0.1232], ["C", 0.0, 0.8333, 0.1232], ["C", 0.0, 0.3333, 0.1232], ["Si", 0.1667, 0.6667, 0.1642], ["Si", 0.3333, 0.0, 0.1642], ["Si", 0.1667, 0.1667, 0.1642], ["Si", 0.3333, 0.5, 0.1642], ["Si", 0.5, 0.8333, 0.1642], ["Si", 0.5, 0.3333, 0.1642], ["Si", 0.6667, 0.6667, 0.1642], ["Si", 0.8333, 0.0, 0.1642], ["Si", 0.6667, 0.1667, 0.1642], ["Si", 0.8333, 0.5, 0.1642], ["Si", 0.0, 0.8333, 0.1642], ["Si", 0.0, 0.3333, 0.1642], ["C", 1.0, 0.5, 0.1778], ["C", 0.1667, 0.8333, 0.1778], ["C", 0.0, 0.0, 0.1778], ["C", 0.1667, 0.3333, 0.1778], ["C", 0.3333, 0.6667, 0.1778], ["C", 0.3333, 0.1667, 0.1778], ["C", 0.5, 0.5, 0.1778], ["C", 0.6667, 0.8333, 0.1778], ["C", 0.5, 1.0, 0.1778], ["C", 0.6667, 0.3333, 0.1778], ["C", 0.8333, 0.6667, 0.1778], ["C", 0.8333, 0.1667, 0.1778], ["Si", 1.0, 0.5, 0.219], ["Si", 0.1667, 0.8333, 0.219], ["Si", 0.0, 0.0, 0.219], ["Si", 0.1667, 0.3333, 0.219], ["Si", 0.3333, 0.6667, 0.219], ["Si", 0.3333, 0.1667, 0.219], ["Si", 0.5, 0.5, 0.219], ["Si", 0.6667, 0.8333, 0.219], ["Si", 0.5, 1.0, 0.219], ["Si", 0.6667, 0.3333, 0.219], ["Si", 0.8333, 0.6667, 0.219], ["Si", 0.8333, 0.1667, 0.219], ["C", 0.1667, 0.6667, 0.2327], ["C", 0.3333, 0.0, 0.2327], ["C", 0.1667, 0.1667, 0.2327], ["C", 0.3333, 0.5, 0.2327], ["C", 0.5, 0.8333, 0.2327], ["C", 0.5, 0.3333, 0.2327], ["C", 0.6667, 0.6667, 0.2327], ["C", 0.8333, 0.0, 0.2327], ["C", 0.6667, 0.1667, 0.2327], ["C", 0.8333, 0.5, 0.2327], ["C", 0.0, 0.8333, 0.2327], ["C", 0.0, 0.3333, 0.2327], ["H", 0.1667, 0.6667, 0.2559], ["H", 0.3333, 0.0, 0.2559], ["H", 0.1667, 0.1667, 0.2559], ["H", 0.3333, 0.5, 0.2559], ["H", 0.5, 0.8333, 0.2559], ["H", 0.5, 0.3333, 0.2559], ["H", 0.6667, 0.6667, 0.2559], ["H", 0.8333, 0.0, 0.2559], ["H", 0.6667, 0.1667, 0.2559], ["H", 0.8333, 0.5, 0.2559], ["H", 0.0, 0.8333, 0.2559], ["H", 0.0, 0.3333, 0.2559], ["O", 0.164, 0.8318, 0.6317], ["In", 0.0099, 0.9321, 0.8474], ["O", 0.4644, 0.2359, 0.8956], ["O", 0.7733, 0.3149, 0.9129], ["O", 0.7249, 0.66, 0.6896], ["O", 0.7463, 0.2201, 0.8567], ["O", 0.2323, 0.4477, 0.7958], ["O", 0.6703, 0.3307, 0.6314], ["O", 0.1691, 0.5826, 0.6806], ["O", 0.8356, 0.8252, 0.9144], ["O", 0.5485, 0.6263, 0.796], ["O", 0.2513, 0.8651, 0.9045], ["O", 0.4114, 0.7814, 0.7914], ["In", 0.4862, 0.3188, 0.9385], ["O", 0.6087, 0.7565, 0.8508], ["In", 0.6452, 0.1822, 0.8154], ["O", 0.084, 0.776, 0.8486], ["O", 0.6632, 0.8325, 0.6313], ["In", 0.1581, 0.1647, 0.6592], ["O", 0.2603, 0.0827, 0.6938], ["O", 0.177, 0.3606, 0.9661], ["Nb", 0.3175, 0.5149, 0.9348], ["O", 0.2109, 0.8692, 0.7393], ["O", 0.4962, 0.0033, 0.6308], ["In", 0.5361, 0.8788, 0.6607], ["In", 0.4117, 0.3664, 0.7154], ["In", 0.012, 0.4291, 0.7676], ["O", 0.5704, 0.3449, 0.8167], ["O", 0.8343, 0.672, 0.6327], ["O", 0.1304, 0.0368, 0.8081], ["O", 0.6516, 0.1607, 0.6785], ["In", 0.274, 0.8294, 0.8196], ["In", 0.5802, 0.9745, 0.762], ["O", 0.0644, 0.0153, 0.7481], ["In", 0.6725, 0.3561, 0.8795], ["O", 0.3808, 0.8967, 0.6846], ["O", 0.343, 0.2772, 0.7566], ["Nb", 0.828, 0.5728, 0.7186], ["O", 0.0857, 0.6996, 0.7937], ["In", 0.037, 0.656, 0.6563], ["O", 0.5213, 0.0139, 0.9643], ["In", 0.7061, 0.8572, 0.8123], ["O", 0.8553, 0.1657, 0.964], ["In", 0.0684, 0.8735, 0.9237], ["O", 0.7465, 0.9344, 0.7462], ["O", 0.9114, 0.1629, 0.9055], ["Nb", 0.3854, 0.6132, 0.7711], ["In", 0.511, 0.868, 0.8671], ["O", 0.711, 0.0379, 0.7992], ["In", 0.1472, 0.1978, 0.7783], ["O", 0.7154, 0.9262, 0.6871], ["In", 0.9322, 0.5627, 0.8271], ["O", 0.3396, 0.6681, 0.9644], ["O", 0.016, 0.9992, 0.9617], ["In", 0.8315, 0.8522, 0.6604], ["O", 0.1155, 0.2694, 0.856], ["O", 0.8583, 0.7889, 0.8146], ["O", 0.0261, 0.4593, 0.8554], ["O", 0.254, 0.3551, 0.6856], ["In", 0.1255, 0.6615, 0.8834], ["O", 0.004, 0.4976, 0.9654], ["O", 0.5519, 0.9365, 0.9095], ["O", 0.3208, 0.1571, 0.6329], ["In", 0.2836, 0.2373, 0.8779], ["In", 0.046, 0.1804, 0.9395], ["O", 0.4547, 0.6531, 0.6814], ["In", 0.7006, 0.1165, 0.932], ["O", 0.3302, 0.6592, 0.6301], ["O", 0.9363, 0.5045, 0.7342], ["O", 0.8298, 0.1743, 0.6309], ["O", 0.3018, 0.698, 0.8534], ["O", 0.2054, 0.5513, 0.9115], ["In", 0.6276, 0.7534, 0.7176], ["O", 0.9693, 0.6564, 0.9103], ["O", 0.4888, 0.4998, 0.9643], ["Nb", 0.8232, 0.2902, 0.6627], ["O", 0.5478, 0.1404, 0.773], ["In", 0.2408, 0.4852, 0.8415], ["O", 0.9836, 0.4746, 0.6311], ["O", 0.4735, 0.5618, 0.7394], ["O", 0.7657, 0.5397, 0.8549], ["O", 0.8845, 0.7363, 0.7425], ["Nb", 0.2898, 0.5231, 0.6621], ["In", 0.3612, 0.853, 0.9386], ["Nb", 0.6859, 0.6926, 0.9345], ["O", 0.1751, 0.8375, 0.9629], ["O", 0.5056, 0.3208, 0.6821], ["In", 0.6467, 0.489, 0.656], ["O", 0.1752, 0.3451, 0.632], ["In", 0.8972, 0.0951, 0.7188], ["O", 0.6462, 0.4414, 0.7352], ["Nb", 0.1143, 0.9348, 0.7156], ["O", 0.397, 0.4349, 0.856], ["O", 0.6615, 0.5096, 0.9191], ["Nb", 0.9194, 0.2106, 0.8659], ["In", 0.5932, 0.5493, 0.835], ["O", 0.0181, 0.7563, 0.6936], ["O", 0.4958, 0.6398, 0.9169], ["O", 0.3308, 0.1648, 0.9638], ["In", 0.0119, 0.8431, 0.7799], ["O", 0.1092, 0.0293, 0.8876], ["O", 0.9953, 0.0113, 0.6902], ["In", 0.2677, 0.7343, 0.716], ["O", 0.9359, 0.2606, 0.6887], ["O", 0.0041, 0.2381, 0.755], ["In", 0.437, 0.1067, 0.6658], ["O", 0.6686, 0.8154, 0.9643], ["O", 0.4631, 0.9944, 0.838], ["In", 0.8502, 0.4976, 0.9399], ["O", 0.4852, 0.5029, 0.6322], ["O", 0.2121, 0.5679, 0.7485], ["O", 0.4613, 0.7885, 0.7378], ["O", 0.2642, 0.3214, 0.919], ["O", 0.8358, 0.4795, 0.6783], ["O", 0.996, 0.0037, 0.6317], ["O", 0.6629, 0.333, 0.9649], ["In", 0.5435, 0.3317, 0.7729], ["O", 0.8558, 0.3858, 0.7989], ["O", 0.817, 0.6613, 0.9645], ["O", 0.8677, 0.0352, 0.8489]]}, "definitions": "The barrier for holes is the channel's valence edge less the insulator's, and that for electrons is the insulator's conduction edge less the channel's. By our own rule, the glass's valence edge passes over one filled level for every 20 anions, which in oxides usually puts it 0.2 to 0.7 eV under the highest, and with nitrogen can put it further. Its conduction edge passes over up to as many empty levels that are spread over fewer than ten atoms.", "run_times": ["r²SCAN and HSE06 on the channel's crystal (8 atoms): 8 s on 16 vCPUs (Intel Xeon).", "melt, quench and vibrations of the glass with PET-MAD, 6 runs (108 atoms): 2,076 to 2,560 s each on 4 vCPUs (AMD EPYC).", "r²SCAN relaxation of the glass in the DFT code, 6 runs (108 atoms): 312 to 765 s each on 16 vCPUs (AMD EPYC, Intel Xeon).", "levels of the glass in the DFT code, once with HSE06 and twice with dielectric-dependent PBE0, 6 runs (108 atoms): 258 to 495 s each on 16 vCPUs (AMD EPYC).", "melt and quench of the insulator on the channel with PET-MAD, 10 runs (288 atoms): 1,340 to 3,153 s each on 16 vCPUs (AMD EPYC).", "r²SCAN relaxation of the stack in the DFT code, 10 runs (384 atoms): 210 to 680 s each on 16 vCPUs (AMD EPYC, Intel Xeon)."]}